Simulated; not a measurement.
{"formula": "Mn3GaN", "space_group": "Pm-3m", "property": "surface energy and work function", "of": {"face": "(1 0 0)", "terminations": ["MnGa, with Mn2N at 1.99 Å beneath it as cut", "Mn2N, with MnGa at 1.99 Å beneath it as cut"]}, "method": {"name": "r²SCAN on a slab", "program": "dft", "known_error": "In our r²SCAN tests on four faces of Fe and Ni, work functions were 0.25 to 1.0 eV too low, and Fe's mean surface energy matched measurement; other magnets' are untested."}, "notes": ["The slab was started in the crystal's magnetic order, and no other was tried at the face.", "The surface stress is rough: in our test on one face of a metal, it went from 0.8 to 1.9 N/m with the mesh and the thickness.", "The moments are sizes, for each element's outermost atoms, however deep those lie. Each is within a sphere whose radius is about 0.4 of its atom's shortest bond, so a change in that bond at the face changes the value by that alone.", "The cut breaks 25.2 Mn–Ga (2.82 Å), 25.2 Mn–Mn (2.82 Å) and 6.3 Mn–N (1.99 Å) bonds per nm², for the two new faces together.", "The slab's two sides differ, so its energy and stress are their means, and any pair of numbers is in the order of the terminations.", "The slab is bare and stoichiometric. A learned potential (PET-OMat) chose its cut and starting positions, from which r²SCAN relaxed it, with its middle held. A reconstruction may have been missed, and no other thickness was tried.", "The remaining notes are on the crystal's structure and ground state.", "r²SCAN can give a metal moments that are too large, or that the real one lacks, and can choose the wrong order.", "r²SCAN's large moments on Mn made several metals' volumes over 5% too large in our tests."], "caution": "The crystal's structure or ground state is in some doubt; see the notes after the results.", "values": {"mean_surface_energy_J_per_m2": 1.15, "work_function_eV": [4.32, 3.64], "mean_tensile_surface_stress_averaged_over_directions_N_per_m": 2.0, "outer_atoms_move_out_from_slab_middle_A": [{"Mn": 0.1, "Ga": -0.01}, {"Mn": {"least": -0.16, "greatest": 0.07}, "N": 0.01}], "moment_within_spheres_of_topmost_atoms_μB": [{"Mn": 3.68}, {"Mn": 3.38}], "their_moment_within_spheres_in_the_crystal_μB": [{"Mn": 3.14}, {"Mn": 3.14}]}, "structure": {"cell": {"a": 3.985}, "sites": [["Mn", "3c", 0, 0.5, 0.5], ["Ga", "1a", 0, 0, 0], ["N", "1b", 0.5, 0.5, 0.5]], "relaxed_in": "r²SCAN", "starting_structure": "a measured one from the Crystallography Open Database", "slab": {"atoms": 15, "thickness_A": 11.9, "surface_cell": {"a": 3.98, "b": 3.99, "gamma": 90.0}}}, "ground_state": {"method": "r²SCAN", "program": "dft", "energy_above_hull_meV_per_atom": 0, "magnetic_order": "ferrimagnetic"}, "notes_on_the_results": {"notes": ["The remaining notes are on the crystal's structure and ground state.", "Its volume ends 7% larger than in the measured structure from which it began, which is beyond the usual error.", "A non-collinear magnetic order, of which none was calculated, is likely to be lower."]}, "run_times": {"this_property": ["The learned potential PET-OMat, first guess at the structure, which DFT may not use (5 atoms): 9 s on 4 vCPUs (AMD EPYC).", "The learned potential PET-OMat, screening and relaxations of candidate slabs, 3 runs (at most 96 atoms): from 43 s (1 face) to 98 s (7 faces) on 16 vCPUs, summing to 3.2 min.", "r²SCAN relaxation in a fixed cell, 5 runs (spin-polarised, cell with vacuum): from 30 s (15 atoms, 100 k-points, 5 steps) to 3.2 min (50 atoms, 28 k-points, 6 steps) on 16 vCPUs (AMD EPYC), summing to 7.0 min.", "r²SCAN single point, 7 runs (spin-polarised): from 36 s (15 atoms, 196 k-points, cell with vacuum) to 3.4 min (50 atoms, 60 k-points, cell with vacuum) on 16 vCPUs (AMD EPYC), summing to 9.1 min.", "r²SCAN single point, 3 runs (5 atoms, spin-polarised): from 34 s (3,332 k-points) to 92 s (2,900 k-points) on 4 vCPUs (AMD EPYC), summing to 3.0 min.", "Together these used 5.3 vCPU-hours.", "These runs were for 5 cuts of its faces together."]}}